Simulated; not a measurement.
{"formula": "KLuFeO3", "space_group": "Cmcm", "property": "magnetic ordering temperature, exchange couplings and magnons", "method": {"name": "r²SCAN+U (U = 2.5 eV on Fe) fit to collinear orders' energies, with a classical Monte Carlo", "program": "The DFT code and UppASD 6.0.2", "known_error": "On oxides and fluorides with a U it was mostly too low, and came within a quarter of the measured ordering temperature for 7 of 9 in our first test but only 1 of 11 in a second, where it gave 0.1 to 2 times the measured one, and it was far too high for a ferromagnetic iodide."}, "notes": ["The couplings are from the energies of collinear orders, with the relaxed crystal held. 14 runs were made, in cells of up to 24 atoms. The k-meshes have 24 to 81 points.", "The Curie–Weiss temperature is much rougher than an ordering temperature, and can have the wrong sign where couplings compete.", "A coupling's neighbours are the number of such pairs that an atom of its first site has, on average.", "With the same couplings, quantum spins S would have mean-field and Curie–Weiss temperatures (S + 1)/S times as large as these classical ones.", "With a U the couplings and magnons may still be too strong. Classical spins order too low, which can hide that in the temperature.", "The remaining notes are on the crystal's structure and ground state.", "In our tests on oxides, the gap in r²SCAN with a U missed measured ones by 0.5 eV on average, and was about as often too wide as too narrow.", "r²SCAN+U can choose the wrong magnetic order, or give one to a crystal that really has none."], "caution": "Some of these results are doubtful; see the notes after them.", "values": {"neel_temperature_K": 8.4, "mean_field_temperature_K": 21, "curie_weiss_temperature_K": -21, "model_keeps_the_order": true, "magnon_bandwidth_meV": 2.8, "fastest_magnon_speed_km_per_s": 1.4, "mean_spins_with_what_they_induce_μB": {"Fe": 4.0}, "chief_couplings": [{"pair": "Fe–Fe", "distance_Å": 3.47, "neighbours": 2, "spins": "opposed", "J_meV": -1.37}, {"pair": "Fe–Fe", "distance_Å": 4.96, "neighbours": 2, "spins": "parallel", "J_meV": 0.07}, {"pair": "Fe–Fe", "distance_Å": 6.05, "neighbours": 4, "spins": "opposed", "J_meV": -0.65}, {"pair": "Fe–Fe", "distance_Å": 6.36, "neighbours": 4, "spins": "half opposed", "J_meV": -0.03}, {"pair": "Fe–Fe", "distance_Å": 6.68, "neighbours": 4, "spins": "half opposed", "J_meV": -0.06}]}, "structure": {"cell": {"a": 3.466, "b": 12.9, "c": 8.857}, "sites": [["K", "4c", 0, 0.3117, 0.25], ["Lu", "4a", 0, 0, 0], ["Fe", "4c", 0, 0.5862, 0.25], ["O", "4c", 0, 0.9843, 0.25], ["O", "8f", 0, 0.3923, 0.5391]], "relaxed_in": "r²SCAN+U (U = 2.5 eV on Fe)", "starting_structure": "a calculated one from the Open Quantum Materials Database"}, "ground_state": {"method": "r²SCAN+U", "program": "dft", "energy_above_hull_meV_per_atom": 162, "magnetic_order": "antiferromagnetic"}, "notes_on_the_results": {"notes": ["They are fitted to E = −Σ J e·e over pairs of unit vectors, so a positive J favours parallel spins. There are 5 couplings, out to 6.7 Å, which take in those of longer bonds. The model lacks a coupling between spins two steps apart along a row of neighbours, at 6.9 Å, which no order in a merely doubled cell can show. The fit misses the energies by 0.01 meV per spin, where those energies span 5.5 meV per spin.", "All of one atom's couplings add up to: Fe +5.48 meV. In such a sum each counts as positive where it favours this order. In the model, parallel spins lie 5.5 meV per spin above this order, with the structure held.", "In the model this order is stable against every small turn, so no spiral, canting or other order lies lower. But the coupling that the model lacks, two steps along a row, can turn such an order into a spiral, and usually lowers the ordering temperature. So a spiral isn't ruled out for the crystal.", "In one direction its order has next to no stiffness, since its layers or chains are hardly coupled or since couplings cancel, and a lone layer or chain of such spins never quite orders. So the Monte Carlo's figure is only an estimate: the temperature at which the order spreads across the finite sample that was simulated, or across one of its layers. Whether and where the real crystal orders would depend on its anisotropy and on quantum fluctuations, which are left out.", "The magnons are from linear spin-wave theory without anisotropy. The long waves' speed in the slowest direction couldn't be settled.", "The remaining notes are on the crystal's structure and ground state.", "The lowest calculated mixture of competing phases rests on the fitted energy of Fe, with which that metal's compounds are usually off by 0.1 eV for each of its atoms, and seldom by over 0.3. Alloys and other metal-rich compounds of Fe are left out in r²SCAN+U, and one of them might lower the mixture."]}, "run_times": {"this_property": ["r²SCAN+U single point, 10 runs (spin-polarised): from 31 s (12 atoms, 81 k-points) to 67 s (24 atoms, 24 k-points) on 4 vCPUs (Intel Xeon), summing to 8.8 min.", "r²SCAN+U single point, 4 runs (24 atoms, spin-polarised): from 9 s (40 k-points) to 31 s (32 k-points) on 16 vCPUs, summing to 73 s.", "UppASD, classical Heisenberg Monte Carlo temperature scan with the model's ground state and spin waves (4 spins and 32 couplings per cell, supercells of some thousands of spins): 48 s on 16 vCPUs (AMD EPYC).", "Together these used 68 vCPU-minutes."]}}